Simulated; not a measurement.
{"step": "Al(N(CH3)2)F2* → AlF2* + N(CH3)2*", "face": "Al₃Ti(110)", "about": "Part of a network of reactions for the thermal atomic layer deposition of Al3Ti on itself. The slab was cut from the crystal at rev-vdW-DF2's lattice (a = 3.833, c = 8.610 Å), and is 8.1 Å thick, with its lowest 57% of atoms held and Al outermost. In rev-vdW-DF2 it had the lowest surface energy of 23 endings of 9 low-index faces that aren't polar, each in its smallest cell, at chemical potentials midway between those of the film's equilibria with its two neighbouring solids. In rev-vdW-DF2's tests of this slab with Cl, CO and an adatom, a finer k-mesh than the energies' moved an energy of adsorption by up to 0.03 eV (1.9%), a wider cell (where the site was the same) by 0.007 eV (0.5%), and more held layers by 0.07 eV (4.5%), where the percentages are of those energies' mean size.", "method": "Plane-wave PAW DFT in our DFT code. rev-vdW-DF2 made the structures and vibrations, from starts that learned potentials proposed, and r²SCAN+rVV10, optB88-vdW and RPBE are single points on those structures. optB88-vdW is close kin to rev-vdW-DF2, so their agreement shows little, and RPBE has no dispersion, so it binds large fragments too weakly. A star marks what is adsorbed. Each fragment is alone in its cell on a clean face, where a film that grows is crowded and rough. Energies are electronic, with no zero-point energy unless they say so. The slab is Al66Ti18, with its lowest 48 atoms held, in a cell of 1.40 nm² by 25 Å, with a dipole correction. Its k-mesh is 2×2 shifted for structures and 3×3 shifted for energies, which are extrapolated from a Gaussian smearing of 0.2 eV. Each energy had a search for lower electronic states. rev-vdW-DF2's also tested for a magnet, and the other methods have spin only where it found one. Wavenumbers are with the slab held still, so by the reduced mass the stretch of a bond to one of its atoms is too low, by up to about half where that atom is much the lighter. Reactants and products are each at their lowest found, and apart, from runs that aren't among those timed here. Free molecules and solids were relaxed in rev-vdW-DF2 too, in cells and meshes of their own, and each method has one cutoff for them and the slab. Atoms count as bonded within 1.22 times the sum of their covalent radii plus 0.1 Å, and hollows of different stacking aren't told apart.", "search": "The learned potential PET-MAD began 18 scans and 40 guesses with the bonds half made, and refined the lowest, which it also tried at 24 other places. Another learned potential climbed from 32 copies of the lowest tops. DFT tried 2 of the lowest paths, and a lower one may exist. Moves between sites and conformers are taken to be faster than the step. One calculator jumped between all these structures, which is the likely cause of any warning on its trajectory's energy.", "known_errors": ["Against 15 barriers of small molecules on Ru, Rh, Ir and NiAl, derived from measurements (three are those of functionals that match molecular beams, one of them RPBE), the mean absolute error was 0.41 eV (46% of the mean size) in rev-vdW-DF2, 0.50 (55%) in r²SCAN+rVV10, 0.35 (39%) in optB88-vdW and 0.16 (18%) in RPBE. On average rev-vdW-DF2 put the 7 from the gas 0.56 eV (77%) too low, the 5 splittings on the surface 0.29 eV (31%) too low and the 3 recombinations 0.28 eV (22%) too high. In rev-vdW-DF2, 29 differences between them of over 0.2 eV (0.87 on average) were 58% off, and 86% had the right sign. So rev-vdW-DF2 missed our pass mark (0.2 eV and 25%, with differences under 50% off and 85% right in sign). RPBE met it. Trends between faces are barely tested. No measured case had a halogen, a precursor or a large ligand, or was on Mo or a silicide.", "In all 26 whole reactions that were checked against tabulated enthalpies (of metal halides, carbonyls and RuO₄), all four methods put the way from the gaseous precursor to the film too far uphill, by a mean 1.6 to 1.9 eV a molecule (47% to 57% of the mean size). Their spread doesn't show this error, and how it's shared among the steps is unknown.", "A random 162 steps were searched again on PET-MAD alone, about three times as hard and from another seed. In rev-vdW-DF2 its top was over 0.1 eV lower (about 14% of a typical barrier) in 24, and that much higher in 11. Only 10 of the lower ones were converged saddles that lead to the products, and those were at most 0.5 eV lower.", "As a test of the program alone, VASP made r²SCAN+rVV10 single points on the same structures for 1099 steps of smaller fragments without spin. Its barriers differed from our DFT code's by a mean 0.004 eV (0.6% of their mean size), and by at most 0.03."], "outcome": "The top is a saddle that was converged on DFT's forces, with a negative curvature along its mode. DFT relaxations from its two sides gave the structures before and after it. Those could stop at 0.05 eV/Å, so either may be a shelf and no true minimum.", "top_above_the_reactants_eV": {"rev-vdW-DF2": 0.96, "r²SCAN+rVV10": 1.04, "optB88-vdW": 0.98, "RPBE": 0.92, "range": "0.12 eV, 12% of their mean size (0.08 eV without RPBE)"}, "top_above_the_free_molecule_eV": {"rev-vdW-DF2": -1.54, "r²SCAN+rVV10": -1.71, "optB88-vdW": -1.54, "RPBE": -0.6, "range": "1.11 eV, 82% of their mean size (0.17 eV without RPBE)", "signs": "agree"}, "reaction_energy_eV": {"rev-vdW-DF2": 0.4, "r²SCAN+rVV10": 0.45, "optB88-vdW": 0.43, "RPBE": 0.35, "range": "0.10 eV, 25% of their mean size (0.05 eV without RPBE)", "signs": "agree"}, "rates": {"about": "By transition-state theory, at kT/h over the highest in free energy of the top and the two sides, with no tunnelling, diffusion or count of equivalent paths. Where two fragments meet, a constant is per site, and is to be multiplied by both coverages. The adsorbate's atoms vibrate harmonically on a rigid slab, with imaginary modes and those under 50 cm⁻¹ raised to that, which understates the entropy of what is loosely bound.", "°C": [200, 300, 400], "forward": {"rev-vdW-DF2_zero_point_change_to_the_top_eV": -0.04, "rev-vdW-DF2_prefactor_over_the_top_at_300_°C_per_s": "1.5e+13", "log10_rate_constant_per_s": {"rev-vdW-DF2": [3.3, 5.1, 6.3], "r²SCAN+rVV10": [2.5, 4.4, 5.7], "optB88-vdW": [3.1, 4.9, 6.2], "RPBE": [3.8, 5.4, 6.6], "range": [1.3, 1.0, 0.9], "range_without_RPBE": [0.8, 0.7, 0.6]}}, "backward": {"rev-vdW-DF2_zero_point_change_to_the_top_eV": -0.02, "rev-vdW-DF2_prefactor_over_the_top_at_300_°C_per_s": "5.8e+12", "log10_rate_constant_per_s": {"rev-vdW-DF2": [7.0, 8.0, 8.7], "r²SCAN+rVV10": [6.7, 7.8, 8.5], "optB88-vdW": [7.1, 8.1, 8.8], "RPBE": [6.9, 7.9, 8.7], "range": [0.4, 0.3, 0.3], "range_without_RPBE": [0.4, 0.3, 0.3]}}, "from_the_gas": {"about": "Of an ideal gas that is trapped at every collision, and then either leaves or takes this step, on 15 sites a nm².", "collisions_per_site_and_s_at_10_Pa": [7700.0, 7000.0, 6500.0], "log10_chance_per_collision": {"rev-vdW-DF2": [0.0, 0.0, 0.0], "r²SCAN+rVV10": [0.0, 0.0, 0.0], "optB88-vdW": [0.0, 0.0, 0.0], "RPBE": [0.0, -0.3, -0.8], "range": [0.0, 0.3, 0.8], "range_without_RPBE": [0.0, 0.0, 0.0]}}}, "in_rev-vdW-DF2": {"apart": {"Al(N(CH3)2)F2*": "Al to 4 Al and 1 Ti; N to 1 Al; F to 1 Al", "AlF2*": "Al to 4 Al and 1 Ti; F to 1 Al", "N(CH3)2*": "N to 2 Al"}, "along_the_path": {"before": {"eV_against_the_top_on_the_structures_mesh": -0.84, "parting_Al1–N6_Å": 1.97, "bonded": "Al to 3 Al and 1 Ti; N to 1 Al; F to 1 Al"}, "top": {"eV_against_the_top_on_the_structures_mesh": 0.0, "parting_Al1–N6_Å": 2.9, "bonded": "Al to 4 Al and 1 Ti; N to 1 Al; F to 1 Al"}, "after": {"eV_against_the_top_on_the_structures_mesh": -0.56, "parting_Al1–N6_Å": 3.73, "bonded": "Al to 4 Al and 1 Ti; N to 2 Al; F to 1 Al"}}, "at_the_top": {"bonds_to_the_slab_Å": {"Al1–Ti(s)": [2.64], "Al1–Al(s)": [2.74, 2.8, 2.98, 3.15], "N6–Al(s)": [1.89], "F11–Al(s)": [1.9]}, "own_bonds_Å": {"C2–N6": 1.46, "N6–C7": 1.46, "Al1–F11": 1.85, "Al1–F12": 1.68}, "bader_charge_e": -1.43, "bader_charges_e": {"Al1": 1.17, "C2": 0.31, "N6": -1.39, "C7": 0.32, "F11": -0.96, "F12": -0.88}, "work_function_eV": {"clean": 4.3, "with_it": 4.46}, "d_band_centre_of_the_bonded_atoms_when_clean_eV": 1.23, "largest_move_of_a_slab_atom_Å": 0.15, "wavenumbers_cm-1": "167i 71 75 98 121 123 157 177 197 210 215 237 266 281 338 467 481 771 916 1033 1068 1114 1122 1218 1389 1409 1412 1424 1438 1457 2870 2873 2919 2933 2976 2978", "structure_Å": "Al1 0.00 0.00 1.38; C2 2.89 -0.73 2.61; H3 2.31 -0.42 3.50; H4 3.02 0.16 1.97; H5 3.89 -1.05 2.96; N6 2.22 -1.80 1.88; C7 2.04 -2.97 2.74; H8 3.00 -3.33 3.14; H9 1.38 -2.73 3.59; H10 1.58 -3.80 2.17; F11 -1.05 -1.44 1.87; F12 0.22 0.76 2.86; Ti(s) 0.19 0.18 -1.25; Al(s) 1.57 2.34 -0.04; Al(s) -1.26 -2.06 0.09; Al(s) -1.19 2.34 -0.03; Al(s) 1.60 -1.91 0.10"}}, "notes": ["No barrier was sought between the gas and its adsorbed state."], "run_times": ["a search for a fragment's poses with the learned potential PET-MAD (96 atoms): 630 s on 16 vCPUs (AMD EPYC).", "a search for a step's saddles with the learned potential PET-MAD (96 atoms): 1,960 s on 16 vCPUs (AMD EPYC).", "rev-vdW-DF2 search for a saddle and its ends in our DFT code, with the learned potential PET-MAD choosing the steps (96 atoms): 333 s on 16 vCPUs (AMD EPYC).", "rev-vdW-DF2 relaxation of a slab in our DFT code (84 atoms): 22 s on 16 vCPUs (AMD EPYC).", "rev-vdW-DF2 single point on a slab in our DFT code, with a search for lower electronic states, 3 runs (84 to 96 atoms): 16 to 228 s each on 16 vCPUs (AMD EPYC).", "r²SCAN+rVV10 single point on a slab in our DFT code, with a search for lower electronic states, 2 runs (84 to 96 atoms): 87 to 140 s each on 16 vCPUs (AMD EPYC).", "optB88-vdW single point on a slab in our DFT code, with a search for lower electronic states, 2 runs (84 to 96 atoms): 23 to 48 s each on 16 vCPUs (AMD EPYC).", "RPBE single point on a slab in our DFT code, with a search for lower electronic states, 2 runs (84 to 96 atoms): 21 to 39 s each on 16 vCPUs (AMD EPYC, Intel Xeon).", "searches for saddles and their ends with a learned potential, and not DFT (96 atoms): 87 s on one shared H100.", "rev-vdW-DF2 force constants of an adsorbate by finite differences in our DFT code, 2 runs (96 atoms): 461 to 1,442 s each on 16 vCPUs (AMD EPYC, Intel Xeon)."]}